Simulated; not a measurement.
{"material": "Ga(010) on LiAlO₂(100) (γ-LiAlO₂ structure)", "family": "metal films on oxides and halides", "design": {"metal": "Ga(010)", "substrate": "LiAlO2(100)"}, "interface": "Ga(010) on LiAlO₂(100) (γ-LiAlO₂ structure)", "metal_structure": "α-gallium", "model": "A clean film on a clean face, at 0 K. It is strained to a common cell with at least six of its atoms to a layer, and never to a smaller one or a multiple of that, even where the two lattices match, so it usually meets the face at many different sites. The work of adhesion is the work to part them, or twice the metal's surface energy if that is less. The contact angle follows from it by the Young–Dupré equation.", "method": "r²SCAN+rVV10 with PAW, in the DFT code. The learned potential PET-MAD searched for the face's reconstruction and the film's placing, and DFT relaxed the lowest that it found, with the ceramic's lower half held and the film's outer layers rigid. There is no dipole correction. The search had left different reconstructions on the slab's top and its underside, and the film was laid on each. The first is the top's, and the second is the underside's, copied to the top. The work is counted from the more stable interface, which is the second, to the lower of the two bare slabs and of the two free films. The structures, the distances and the work before the sides relax are that interface's. The ceramic's surface energy is that of a slab with the lower of those two reconstructions on both sides, by r²SCAN+rVV10, with its own PAW datasets and a smooth cutoff centred on 540 eV. The metal's surface energy is for the film's own strain, by r²SCAN+rVV10, with its own PAW datasets and a smooth cutoff centred on 360 eV. The crystal was strained in the plane as the film is, and its planes' spacing was relaxed. A slab of eight such planes, with one cell in the plane and so no room to reconstruct, was relaxed along its normal, and counted from that crystal. Left free, its planes had moved sideways by under 0.5 Å. With no strain that method gives 1.34 J/m², against 1.32 at 450 eV in the DFT code. Each material's crystal and the ceramic's surface energy were calculated once beforehand, and aren't among this design's timed runs. The crystals are from the DFT code.", "check_against_measurements": {"summary": "The work of adhesion was compared with published wetting, mostly read at second hand (Harding 1970, Ogino 1973, Li 1992, Gladkikh 2015, and others). Nearly all is of liquid drops, whose works were divided by 0.78, the median ratio of the liquids' measured tensions to the calculated surface energies. On 46 pairs, changes were 0.73 J/m² off, against 0.84 for predicting none, but changes of substrate alone were no better than predicting none, and Fe, Co and Ni on silica came out about 1 J/m² too low. So the least change is supported only for a change of metal. A single contact angle, fitted to all pairs, does better, at 0.60. Pairs that reacted in the laboratory were left out, though some are allowed here, such as Ti on MgO. The angle was not scored, and the height and the barrier are unchecked. Three pairs that were found later, on Y₂O₃ and BaTiO₃, were missed by 0.4 to 0.6 J/m², and leave those figures nearly as they are. Only 16 of the listed crystals were compared, so the rest are unchecked, as are films of Sb, Bi and compounds.", "properties": {"work of adhesion": {"bar": "missed, with an error in a change of 0.73 J/m² where at most 0.45 was allowed, and 73% of signs right where 80% were needed", "least_change_taken_as_resolved": "0.8 J/m²"}}, "failed": {"a work of adhesion's change between two substrates": "an error in a change of 0.68 J/m², against a bar of 0.45 and 0.60 for predicting no change"}}, "caution": "Some of these results are doubtful; see the notes after them.", "work_of_adhesion_J_per_m2": 0.7, "work_to_part_J_per_m2": 0.7, "work_to_part_before_sides_relax_J_per_m2": 1.86, "work_to_part_by_PET_MAD_J_per_m2": null, "given_back_as_sides_relax_J_per_m2": null, "contact_angle_degrees": null, "metal_surface_energy_J_per_m2": 1.19, "ceramic_surface_energy_mean_of_both_faces_J_per_m2": 1.15, "first_layer_above_highest_ceramic_atom_angstrom": null, "first_layer_to_nearest_ceramic_atom": null, "in_the_top_angstrom_of_a_cell_of_the_bare_face": "4 O, 2 Li and 2 Al, for the reconstruction under the film", "area_angstrom2": 128.2, "film_principal_strains": [0.0744, -0.0071], "angle_as_laid_between_film_shortest_in_plane_bond_and_face_shortest_repeat_degrees": 31.5, "k_mesh": [3, 2, 1], "electron_barrier_with_HSE06_edges_eV": 2.8, "ceramic_HSE06_gap_on_its_mesh_eV": 6.6, "barrier_range_over_the_middle_atoms_eV": 0.53, "barrier_definition": "The bulk's HSE06 conduction edge, lined up on the electrostatic potential at the slab's middle atoms, less the slab's r²SCAN+rVV10 Fermi level. The range is the span of those atoms' line-ups. That span is between single sites of a thin, relaxed slab, and isn't the mean's error. In 173 test designs the innermost atoms alone moved the mean by at most about 0.25 eV.", "crystals": ["LiAlO₂ is indexed in P41212, with a = 5.143 Å, c = 6.233 Å, as DFT relaxed it. It started from the Crystallography Open Database's entry 4002659, which PET-MAD relaxed first.", "Ga is indexed in Cmce, with a = 4.461 Å, b = 7.564 Å, c = 4.491 Å, as DFT relaxed it."], "structure_relaxed_by_PET_MAD": {"cell_angstrom": [[-10.285, 0.0, 0.0], [-5.143, -12.466, 0.0], [0.0, 0.0, 30.829]], "elements": ["O", "O", "O", "O", "Al", "Al", "Al", "Al", "Li", "Li", "Li", "Li", "O", "O", "O", "O", "O", "O", "O", "O", "Li", "Li", "Li", "Li", "Al", "Al", "Al", "Al", "O", "O", "O", "O", "O", "O", "O", "O", "Al", "Al", "Al", "Al", "Li", "Li", "Li", "Li", "O", "O", "O", "O", "O", "O", "O", "O", "Li", "Li", "Li", "Li", "Al", "Al", "Al", "Al", "O", "O", "O", "O", "O", "O", "O", "O", "Al", "Al", "Al", "Al", "Li", "Li", "Li", "Li", "O", "O", "O", "O", "O", "O", "O", "O", "Li", "Li", "Li", "Li", "Al", "Al", "Al", "Al", "O", "O", "O", "O", "O", "O", "O", "O", "Al", "Al", "Al", "Al", "Li", "Li", "Li", "Li", "O", "O", "O", "O", "O", "O", "O", "O", "Li", "Li", "Li", "Li", "Al", "Al", "Al", "Al", "O", "O", "O", "O", "Ga", "Ga", "Ga", "Ga", "Ga", "Ga", "Ga", "Ga", "Ga", "Ga", "Ga", "Ga", "Ga", "Ga", "Ga", "Ga", "Ga", "Ga", "Ga", "Ga", "Ga", "Ga", "Ga", "Ga", "Ga", "Ga", "Ga", "Ga", "Ga", "Ga", "Ga", "Ga", "Ga", "Ga", "Ga", "Ga", "Ga", "Ga", "Ga", "Ga", "Ga", "Ga", "Ga", "Ga", "Ga", "Ga", "Ga", "Ga", "Ga", "Ga", "Ga", "Ga", "Ga", "Ga", "Ga", "Ga", "Ga", "Ga", "Ga", "Ga", "Ga", "Ga", "Ga", "Ga", "Ga", "Ga", "Ga", "Ga", "Ga", "Ga", "Ga", "Ga"], "positions_angstrom": [[-6.729, -1.522, 5.5], [-1.586, -1.522, 5.5], [-6.729, -7.755, 5.5], [-11.872, -7.755, 5.5], [-8.494, -4.761, 5.856], [-3.351, -4.761, 5.856], [-8.494, -10.994, 5.856], [-13.637, -10.994, 5.856], [-8.514, -1.607, 5.553], [-3.371, -1.607, 5.553], [-8.514, -7.84, 5.553], [-3.371, -7.84, 5.553], [-6.823, -4.838, 5.662], [-11.966, -4.838, 5.662], [-6.823, -11.07, 5.662], [-11.966, -11.07, 5.662], [-9.425, -6.172, 5.994], [-4.282, -6.172, 5.994], [-9.425, -12.405, 5.994], [-14.568, -12.405, 5.994], [-6.071, -3.113, 5.992], [-11.214, -3.113, 5.992], [-6.071, -9.346, 5.992], [-11.214, -9.346, 5.992], [-6.055, -6.355, 6.153], [-11.198, -6.355, 6.153], [-0.912, -0.122, 6.153], [-6.055, -0.122, 6.153], [-9.229, -3.278, 6.252], [-4.086, -3.278, 6.252], [-9.229, -9.511, 6.252], [-4.086, -9.511, 6.252], [-6.168, -0.121, 7.959], [-1.026, -0.121, 7.959], [-6.168, -6.354, 7.959], [-11.311, -6.354, 7.959], [-9.43, -3.096, 8.02], [-4.287, -3.096, 8.02], [-9.43, -9.329, 8.02], [-4.287, -9.329, 8.02], [-9.396, -6.276, 8.099], [-4.254, -6.276, 8.099], [-4.254, -0.043, 8.099], [-9.396, -0.043, 8.099], [-6.012, -3.008, 8.186], [-11.155, -3.008, 8.186], [-6.012, -9.241, 8.186], [-11.155, -9.241, 8.186], [-8.567, -1.688, 8.563], [-3.424, -1.688, 8.563], [-8.567, -7.921, 8.563], [-3.424, -7.921, 8.563], [-6.755, -4.675, 8.671], [-11.898, -4.675, 8.671], [-6.755, -10.908, 8.671], [-11.898, -10.908, 8.671], [-6.813, -1.558, 8.729], [-1.671, -1.558, 8.729], [-6.813, -7.791, 8.729], [-11.956, -7.791, 8.729], [-8.781, -4.545, 8.777], [-3.638, -4.545, 8.777], [-8.781, -10.778, 8.777], [-13.924, -10.778, 8.777], [-6.648, -1.438, 10.498], [-1.516, -1.437, 10.489], [-6.651, -7.664, 10.495], [-11.796, -7.666, 10.492], [-8.596, -4.694, 10.53], [-3.469, -4.683, 10.548], [-8.628, -10.914, 10.545], [-13.756, -10.928, 10.535], [-8.637, -1.576, 10.663], [-3.507, -1.578, 10.644], [-8.644, -7.809, 10.645], [-3.504, -7.803, 10.674], [-6.85, -4.794, 10.709], [-12.003, -4.806, 10.715], [-6.878, -11.032, 10.743], [-12.008, -11.04, 10.717], [-9.413, -6.117, 11.122], [-4.296, -6.106, 11.14], [-9.432, -12.354, 11.13], [-14.586, -12.348, 11.123], [-6.066, -3.12, 11.248], [-11.218, -3.12, 11.185], [-6.076, -9.35, 11.218], [-11.254, -9.352, 11.217], [-6.044, -6.232, 11.296], [-11.158, -6.239, 11.268], [-6.047, -12.478, 11.287], [-11.18, -12.47, 11.295], [-9.215, -3.3, 11.376], [-4.057, -3.287, 11.443], [-9.272, -9.502, 11.369], [-4.081, -9.535, 11.394], [-6.211, -0.102, 13.057], [-1.08, -0.131, 13.048], [-6.248, -6.317, 13.057], [-11.338, -6.326, 13.023], [-9.407, -3.098, 13.122], [-4.243, -3.121, 13.213], [-9.417, -9.318, 13.132], [-4.261, -9.35, 13.152], [-4.256, -6.222, 13.235], [-9.364, -6.201, 13.3], [-14.507, -12.445, 13.212], [-9.358, -12.489, 13.229], [-6.005, -2.996, 13.318], [-11.172, -3.004, 13.198], [-6.02, -9.22, 13.262], [-11.168, -9.182, 13.354], [-8.57, -1.636, 13.545], [-3.396, -1.686, 13.749], [-8.562, -7.887, 13.636], [-3.44, -7.882, 13.574], [-6.878, -4.644, 13.759], [-12.043, -4.659, 13.524], [-6.885, -10.894, 13.578], [-11.986, -10.885, 13.756], [-6.859, -1.539, 13.829], [-1.666, -1.571, 13.865], [-6.84, -7.775, 13.845], [-12.02, -7.719, 13.842], [-8.802, -4.435, 14.148], [-3.634, -4.558, 14.073], [-8.794, -10.774, 13.908], [-13.933, -10.743, 14.088], [-19.909, -15.114, 17.392], [-16.669, -11.914, 16.271], [-26.465, -22.447, 16.671], [-21.7, -20.079, 16.302], [-17.333, -19.402, 16.266], [-24.633, -16.632, 15.996], [-18.83, -17.271, 15.954], [-16.026, -14.491, 16.269], [-21.93, -13.876, 16.296], [-24.064, -23.328, 15.793], [-19.36, -23.41, 15.952], [-23.661, -18.768, 17.502], [-17.821, -13.329, 18.016], [-12.655, -11.891, 17.711], [-23.6, -21.49, 17.556], [-19.366, -20.034, 17.602], [-15.854, -17.842, 17.777], [-22.263, -16.008, 17.965], [-17.511, -15.926, 17.94], [-24.178, -14.298, 17.66], [-20.206, -12.394, 17.533], [-20.962, -22.192, 17.722], [-25.928, -20.401, 18.058], [-21.16, -18.258, 18.191], [-18.616, -16.716, 20.122], [-14.33, -14.638, 20.122], [-20.33, -12.561, 20.122], [-21.187, -22.949, 20.122], [-16.902, -20.872, 20.122], [-22.902, -18.794, 20.122], [-20.887, -15.324, 20.122], [-16.602, -13.246, 20.122], [-27.744, -23.635, 20.122], [-23.458, -21.557, 20.122], [-19.173, -19.48, 20.122], [-25.173, -17.402, 20.122], [-16.473, -15.677, 21.547], [-22.473, -13.6, 21.547], [-18.187, -11.522, 21.547], [-19.044, -21.91, 21.547], [-25.044, -19.833, 21.547], [-20.759, -17.755, 21.547], [-18.744, -14.285, 21.547], [-14.459, -12.208, 21.547], [-25.601, -22.596, 21.547], [-21.316, -20.518, 21.547], [-17.03, -18.441, 21.547], [-23.03, -16.363, 21.547], [-19.473, -14.639, 23.904], [-15.188, -12.561, 23.904], [-26.33, -22.949, 23.904], [-22.044, -20.872, 23.904], [-17.759, -18.794, 23.904], [-23.759, -16.716, 23.904], [-20.03, -17.402, 23.904], [-15.744, -15.324, 23.904], [-21.744, -13.246, 23.904], [-22.601, -23.635, 23.904], [-18.316, -21.557, 23.904], [-24.316, -19.479, 23.904], [-17.33, -13.6, 25.329], [-13.045, -11.522, 25.329], [-24.187, -21.91, 25.329], [-19.902, -19.833, 25.329], [-15.616, -17.755, 25.329], [-21.616, -15.677, 25.329], [-17.887, -16.363, 25.329], [-23.887, -14.285, 25.329], [-19.602, -12.208, 25.329], [-20.459, -22.596, 25.329], [-26.458, -20.518, 25.329], [-22.173, -18.441, 25.329]]}, "structure_relaxed_by_DFT": {"cell_angstrom": [[-10.285, 0.0, 0.0], [-5.143, -12.466, 0.0], [0.0, 0.0, 30.829]], "elements": ["O", "O", "O", "O", "Al", "Al", "Al", "Al", "Li", "Li", "Li", "Li", "O", "O", "O", "O", "O", "O", "O", "O", "Li", "Li", "Li", "Li", "Al", "Al", "Al", "Al", "O", "O", "O", "O", "O", "O", "O", "O", "Al", "Al", "Al", "Al", "Li", "Li", "Li", "Li", "O", "O", "O", "O", "O", "O", "O", "O", "Li", "Li", "Li", "Li", "Al", "Al", "Al", "Al", "O", "O", "O", "O", "O", "O", "O", "O", "Al", "Al", "Al", "Al", "Li", "Li", "Li", "Li", "O", "O", "O", "O", "O", "O", "O", "O", "Li", "Li", "Li", "Li", "Al", "Al", "Al", "Al", "O", "O", "O", "O", "O", "O", "O", "O", "Al", "Al", "Al", "Al", "Li", "Li", "Li", "Li", "O", "O", "O", "O", "O", "O", "O", "O", "Li", "Li", "Li", "Li", "Al", "Al", "Al", "Al", "O", "O", "O", "O", "Ga", "Ga", "Ga", "Ga", "Ga", "Ga", "Ga", "Ga", "Ga", "Ga", "Ga", "Ga", "Ga", "Ga", "Ga", "Ga", "Ga", "Ga", "Ga", "Ga", "Ga", "Ga", "Ga", "Ga", "Ga", "Ga", "Ga", "Ga", "Ga", "Ga", "Ga", "Ga", "Ga", "Ga", "Ga", "Ga", "Ga", "Ga", "Ga", "Ga", "Ga", "Ga", "Ga", "Ga", "Ga", "Ga", "Ga", "Ga", "Ga", "Ga", "Ga", "Ga", "Ga", "Ga", "Ga", "Ga", "Ga", "Ga", "Ga", "Ga", "Ga", "Ga", "Ga", "Ga", "Ga", "Ga", "Ga", "Ga", "Ga", "Ga", "Ga", "Ga"], "positions_angstrom": [[-6.729, -1.522, 5.5], [-1.586, -1.522, 5.5], [-6.729, -7.755, 5.5], [-11.872, -7.755, 5.5], [-8.494, -4.761, 5.856], [-3.351, -4.761, 5.856], [-8.494, -10.994, 5.856], [-13.637, -10.994, 5.856], [-8.514, -1.607, 5.553], [-3.371, -1.607, 5.553], [-8.514, -7.84, 5.553], [-3.371, -7.84, 5.553], [-6.823, -4.838, 5.662], [-11.966, -4.838, 5.662], [-6.823, -11.07, 5.662], [-11.966, -11.07, 5.662], [-9.425, -6.172, 5.994], [-4.282, -6.172, 5.994], [-9.425, -12.405, 5.994], [-14.568, -12.405, 5.994], [-6.071, -3.113, 5.992], [-11.214, -3.113, 5.992], [-6.071, -9.346, 5.992], [-11.214, -9.346, 5.992], [-6.055, -6.355, 6.153], [-11.198, -6.355, 6.153], [-0.912, -0.122, 6.153], [-6.055, -0.122, 6.153], [-9.229, -3.278, 6.252], [-4.086, -3.278, 6.252], [-9.229, -9.511, 6.252], [-4.086, -9.511, 6.252], [-6.168, -0.121, 7.959], [-1.026, -0.121, 7.959], [-6.168, -6.354, 7.959], [-11.311, -6.354, 7.959], [-9.43, -3.096, 8.02], [-4.287, -3.096, 8.02], [-9.43, -9.329, 8.02], [-4.287, -9.329, 8.02], [-9.396, -6.276, 8.099], [-4.254, -6.276, 8.099], [-4.254, -0.043, 8.099], [-9.396, -0.043, 8.099], [-6.012, -3.008, 8.186], [-11.155, -3.008, 8.186], [-6.012, -9.241, 8.186], [-11.155, -9.241, 8.186], [-8.567, -1.688, 8.563], [-3.424, -1.688, 8.563], [-8.567, -7.921, 8.563], [-3.424, -7.921, 8.563], [-6.755, -4.675, 8.671], [-11.898, -4.675, 8.671], [-6.755, -10.908, 8.671], [-11.898, -10.908, 8.671], [-6.813, -1.558, 8.729], [-1.671, -1.558, 8.729], [-6.813, -7.791, 8.729], [-11.956, -7.791, 8.729], [-8.781, -4.545, 8.777], [-3.638, -4.545, 8.777], [-8.781, -10.778, 8.777], [-13.924, -10.778, 8.777], [-6.647, -1.446, 10.497], [-1.526, -1.448, 10.487], [-6.659, -7.666, 10.492], [-11.793, -7.675, 10.495], [-8.598, -4.7, 10.524], [-3.463, -4.691, 10.545], [-8.629, -10.921, 10.541], [-13.755, -10.931, 10.529], [-8.632, -1.58, 10.663], [-3.507, -1.594, 10.653], [-8.644, -7.809, 10.646], [-3.496, -7.805, 10.657], [-6.85, -4.794, 10.692], [-11.999, -4.826, 10.701], [-6.88, -11.037, 10.743], [-12.008, -11.05, 10.719], [-9.409, -6.122, 11.128], [-4.292, -6.118, 11.121], [-9.426, -12.364, 11.124], [-14.59, -12.352, 11.104], [-6.06, -3.128, 11.255], [-11.233, -3.137, 11.185], [-6.074, -9.346, 11.194], [-11.244, -9.357, 11.221], [-6.042, -6.23, 11.278], [-11.156, -6.249, 11.283], [-6.05, -12.49, 11.275], [-11.175, -12.482, 11.296], [-9.232, -3.298, 11.338], [-4.045, -3.302, 11.447], [-9.263, -9.505, 11.358], [-4.089, -9.522, 11.35], [-6.194, -0.119, 13.054], [-1.078, -0.145, 13.032], [-6.236, -6.315, 13.032], [-11.322, -6.342, 13.041], [-9.401, -3.094, 13.081], [-4.228, -3.148, 13.222], [-9.398, -9.326, 13.121], [-4.249, -9.343, 13.106], [-4.23, -6.232, 13.192], [-9.342, -6.2, 13.301], [-14.496, -12.451, 13.141], [-9.342, -12.509, 13.221], [-5.993, -3.008, 13.306], [-11.166, -3.015, 13.19], [-6.006, -9.215, 13.237], [-11.15, -9.204, 13.333], [-8.559, -1.632, 13.478], [-3.386, -1.703, 13.734], [-8.545, -7.894, 13.615], [-3.414, -7.888, 13.54], [-6.861, -4.654, 13.759], [-11.993, -4.676, 13.633], [-6.881, -10.885, 13.49], [-11.97, -10.9, 13.712], [-6.857, -1.555, 13.824], [-1.659, -1.583, 13.857], [-6.824, -7.769, 13.825], [-11.998, -7.749, 13.844], [-8.773, -4.418, 14.094], [-3.613, -4.594, 14.079], [-8.764, -10.782, 13.894], [-13.898, -10.758, 13.974], [-20.124, -15.322, 17.321], [-16.567, -11.872, 16.236], [-26.247, -22.119, 16.766], [-21.684, -19.928, 16.246], [-17.207, -19.589, 16.314], [-24.546, -16.514, 15.94], [-18.937, -17.435, 15.952], [-15.985, -14.42, 16.237], [-21.973, -13.846, 16.279], [-23.993, -23.359, 15.771], [-19.389, -23.54, 15.801], [-23.561, -18.54, 17.355], [-17.919, -13.307, 17.848], [-12.49, -11.576, 17.496], [-23.563, -21.373, 17.397], [-19.364, -20.035, 17.456], [-15.943, -17.668, 17.484], [-22.644, -15.97, 17.857], [-17.649, -15.855, 17.761], [-24.222, -13.876, 17.591], [-20.241, -12.374, 17.399], [-20.956, -22.109, 17.593], [-25.647, -20.051, 18.206], [-20.968, -18.021, 18.06], [-18.666, -16.681, 19.971], [-14.381, -14.604, 19.971], [-20.38, -12.526, 19.971], [-21.238, -22.914, 19.971], [-16.952, -20.836, 19.971], [-22.952, -18.759, 19.971], [-20.937, -15.289, 19.971], [-16.652, -13.212, 19.971], [-27.794, -23.6, 19.971], [-23.509, -21.522, 19.971], [-19.223, -19.444, 19.971], [-25.223, -17.367, 19.971], [-16.523, -15.642, 21.396], [-22.523, -13.565, 21.396], [-18.238, -11.487, 21.396], [-19.095, -21.875, 21.396], [-25.094, -19.798, 21.396], [-20.809, -17.72, 21.396], [-18.795, -14.25, 21.396], [-14.509, -12.173, 21.396], [-25.652, -22.561, 21.396], [-21.366, -20.483, 21.396], [-17.08, -18.406, 21.396], [-23.08, -16.328, 21.396], [-19.523, -14.604, 23.753], [-15.238, -12.526, 23.753], [-26.38, -22.914, 23.753], [-22.095, -20.837, 23.753], [-17.809, -18.759, 23.753], [-23.809, -16.681, 23.753], [-20.08, -17.367, 23.753], [-15.795, -15.289, 23.753], [-21.794, -13.211, 23.753], [-22.652, -23.6, 23.753], [-18.366, -21.522, 23.753], [-24.366, -19.444, 23.753], [-17.38, -13.565, 25.178], [-13.095, -11.487, 25.178], [-24.237, -21.875, 25.178], [-19.952, -19.798, 25.178], [-15.666, -17.72, 25.178], [-21.666, -15.642, 25.178], [-17.938, -16.328, 25.178], [-23.937, -14.25, 25.178], [-19.652, -12.173, 25.178], [-20.509, -22.561, 25.178], [-26.509, -20.483, 25.178], [-22.223, -18.406, 25.178]]}, "notes_on_the_results": {"warnings": ["The first layer's atoms have moved sideways against one another by 1.2 Å in rms, so that layer has turned or rearranged under the rest of the film, and the results are for that structure.", "The ceramic's top, from which the height is taken, is at its highest O, and 0.37 Å above the bare face's. Of the atoms in its outer 1 Å, 5 of 16 O have risen by 0.16 to 0.37 Å, 5 of 8 Al have risen by 0.13 to 0.50 Å and 2 of 8 Li have sunk by 0.15 to 0.21 Å. The rest have kept their heights within 0.1 Å.", "The film lies on a reconstruction that, when bare, is 0.44 J/m² above the other. The work to part assumes that the face has time to rebuild as it's bared, and would be 1.14 J/m² if it hadn't. A film that is laid cold may stay on the lower reconstruction, where it takes 0.31 J/m² to part.", "The face's reconstructions come from short searches, so the film or the bare face may prefer yet another.", "To fit the cell, the film's area is enlarged by over 5%, and it's strained by over 7% in one direction, far more than a thick film would hold. The metal's surface energy is that strained film's. The comparison with measurements used unstrained ones, so it doesn't test this one.", "The work to part, the contact angle and any cap on the work of adhesion are the strained film's too. A thick film or a drop would shed the strain, and its values would need a less strained cell.", "Ga(010) is a costly face of α-Ga (1.32 J/m², against 0.75 for (100) by the same method), so it overstates how strongly gallium can hold.", "The film lies far from the ceramic, and its relaxation tested each atom's force but not the net pull on the film. So it may lie a little high, which would make the work to part a little low."], "why_null": "work_to_part_by_PET_MAD_J_per_m2 and given_back_as_sides_relax_J_per_m2 weren't calculated for the slabs that give the work to part. Values of first_layer_above_highest_ceramic_atom_angstrom, first_layer_to_nearest_ceramic_atom and contact_angle_degrees that aren't known to be sound are left out."}, "run_times": ["search of a film's placings with PET-MAD (200 atoms): 225 s on 16 vCPUs (AMD EPYC).", "r²SCAN+rVV10 relaxation of a slab, 5 runs (72 to 200 atoms): 121 to 341 s each on 16 vCPUs (AMD EPYC, Intel Xeon).", "r²SCAN+rVV10 single point of a bare slab, 2 runs (128 atoms): 52 to 62 s each on 16 vCPUs (AMD EPYC, Intel Xeon).", "r²SCAN+rVV10 single point of a bare film in the DFT code, 2 runs (72 atoms): 74 to 82 s each on 16 vCPUs (Intel Xeon).", "r²SCAN+rVV10 single point of a joined cell, 2 runs (200 atoms): 95 to 110 s each on 32 vCPUs (Intel Xeon).", "r²SCAN+rVV10 single point of a crystal (16 atoms): 6 s on 16 vCPUs (Intel Xeon).", "HSE06 single point of a crystal (16 atoms): 14 s on 16 vCPUs (Intel Xeon).", "search of a film's placings with PET-MAD (200 atoms): 804 s on 16 vCPUs (AMD EPYC).", "r²SCAN+rVV10 relaxation of a joined cell (200 atoms): 489 s on 32 vCPUs (Intel Xeon).", "r²SCAN+rVV10 relaxation of a bare slab, 2 runs (128 atoms): 304 to 512 s each on 16 vCPUs (Intel Xeon).", "r²SCAN+rVV10 relaxation of a bare film in the DFT code, 2 runs (72 atoms): 246 to 1,048 s each on 16 vCPUs (AMD EPYC, Intel Xeon).", "r²SCAN+rVV10 relaxation of a metal's crystal and slab, 4 runs (16 atoms): 23 to 31 s each on 16 vCPUs (AMD EPYC, Intel Xeon)."]}